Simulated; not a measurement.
{"formula": "Na2W2O7", "space_group": "Cmc2_1", "property": "electric field gradients and quadrupole couplings", "method": {"name": "r²SCAN", "program": "dft", "known_error": "In our tests on 74 crystals, 83 quadrupole couplings of various elements lay typically 10% from the measured ones, and within 25% four times in five, though small ones can be far off."}, "notes": ["The gradients are for atoms at rest. Vzz is the tensor's principal value of largest size. A coupling is the size of eQVzz/h, for the isotope's tabulated quadrupole moment Q (Stone, IAEA, INDC(NDS)-0833, 2021). A site's number counts its element's sites in the structure's order.", "Spin–orbit coupling is left out, which can move the gradients at and beside W. In our tests it moved some heavy elements' by next to nothing, and Bi's in Bi₂Se₃ by over half.", "We haven't compared a gradient at W1 and W2 with measurement, so the known error doesn't cover it.", "The remaining notes are on the crystal's structure and ground state.", "A real form can lie above another if it is made at high pressure or temperature. DFT can also misrank two forms, as r²SCAN puts rutile above anatase, and hcp Co above bcc.", "The gap in r²SCAN is typically 20 to 30% too narrow, by our tests."], "caution": "Some of these results are doubtful; see the notes after them.", "values": {"sites": {"Na1": {"Vzz_1e21_V_per_m2": 1.0, "asymmetry": 0.24, "Vzz_axis": "at 83° to its shortest bond (to O)", "isotope": "23Na", "quadrupole_coupling_size_MHz": 2.51, "highest_NQR_line_MHz": 1.26}, "Na2": {"Vzz_1e21_V_per_m2": 1.15, "asymmetry": 0.72, "Vzz_axis": "at 45° to its shortest bond (to O)", "isotope": "23Na", "quadrupole_coupling_size_MHz": 2.89, "highest_NQR_line_MHz": 1.56}, "W1": {"Vzz_1e21_V_per_m2": 18.5, "asymmetry": 0.98}, "W2": {"Vzz_1e21_V_per_m2": -22.8, "asymmetry": 0.43}, "O1": {"Vzz_1e21_V_per_m2": 5.25, "asymmetry": 0.22, "isotope": "17O", "quadrupole_coupling_size_MHz": 3.25, "highest_NQR_line_MHz": 0.966}, "O2": {"Vzz_1e21_V_per_m2": 6.53, "asymmetry": 0.15, "isotope": "17O", "quadrupole_coupling_size_MHz": 4.04, "highest_NQR_line_MHz": 1.21}, "O3": {"Vzz_1e21_V_per_m2": 3.18, "asymmetry": 0.61, "isotope": "17O", "quadrupole_coupling_size_MHz": 1.97, "highest_NQR_line_MHz": 0.555}, "O4": {"Vzz_1e21_V_per_m2": 3.04, "asymmetry": 0.06, "isotope": "17O", "quadrupole_coupling_size_MHz": 1.88, "highest_NQR_line_MHz": 0.564}, "O5": {"Vzz_1e21_V_per_m2": -2.54, "asymmetry": 0.04, "isotope": "17O", "quadrupole_coupling_size_MHz": 1.57, "highest_NQR_line_MHz": 0.472}, "O6": {"Vzz_1e21_V_per_m2": 4.14, "asymmetry": 0.53, "isotope": "17O", "quadrupole_coupling_size_MHz": 2.57, "highest_NQR_line_MHz": 0.733}, "O7": {"Vzz_1e21_V_per_m2": 3.43, "asymmetry": 0.4, "isotope": "17O", "quadrupole_coupling_size_MHz": 2.12, "highest_NQR_line_MHz": 0.619}}}, "structure": {"cell": {"a": 3.797, "b": 26.664, "c": 5.458}, "sites": [["Na", "4a", 0, 0.0505, 0], ["Na", "4a", 0, 0.2149, 0.4523], ["W", "4a", 0, 0.3405, 0.478], ["W", "4a", 0, 0.4447, 1.0033], ["O", "4a", 0, 0.0476, 0.526], ["O", "4a", 0, 0.147, 1.0024], ["O", "4a", 0, 0.29, 0.6891], ["O", "4a", 0, 0.3064, 0.206], ["O", "4a", 0, 0.3915, 0.809], ["O", "4a", 0, 0.4101, 0.3057], ["O", "4a", 0, 0.4911, 0.7428]], "relaxed_in": "r²SCAN", "starting_structure": "a calculated one from the Materials Project"}, "ground_state": {"method": "r²SCAN", "program": "dft", "energy_above_hull_meV_per_atom": 9, "magnetic_order": "none"}, "notes_on_the_results": {"notes": ["Where the asymmetry is near 1, Vzz's sign and axis say little.", "The remaining notes are on the crystal's structure and ground state.", "The crystal lies 9 meV per atom above another structure of this formula, a measured one (COD 2106575) in space group Cmce."]}, "run_times": {"this_property": ["r²SCAN single point with electric field gradients (22 atoms, 160 k-points): 38 s on 4 vCPUs (AMD EPYC)."]}}